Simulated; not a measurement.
{"formula": "Ag2GeTe3", "space_group": "Cmc2_1", "property": "Seebeck coefficient against doping and temperature", "of": {"carriers": "electrons"}, "method": {"name": "Boltzmann equation at a constant relaxation time, on r²SCAN's bands with spin–orbit coupling and without rVV10", "program": "The DFT code and BoltzTraP2 26.3.1", "known_error": "In our tests on six undoped semimetals at 300 K, it had the wrong sign in four, and missed the measured coefficients by 9 to 177 μV/K. In later tests with the DFT code on ScAs and WSi₂, whose bands overlap by over 1 eV, it had the right signs, and missed their small coefficients by up to 7 μV/K. In our tests on 18 doped crystals with gaps under 1 eV in r²SCAN, it missed 76 measured coefficients by 24 μV/K in the median, and nine in ten by under 100."}, "notes": ["BoltzTraP2 interpolated the bands from 175 k-points that symmetry leaves distinct, and misses further points near the edges by about 5 meV.", "The undoped values hang on the gap, and the coefficient above all on the assumption that electrons and holes have the same relaxation time.", "Each mass is that of one parabolic band with as many electrons and the same conductivity or Seebeck coefficient. Those are of the electrons alone, and count the undoped crystal's own among them.", "The values without an axis are for grains of all orientations side by side.", "While one sign of carrier conducts, the coefficient depends on how the relaxation time changes with energy, and not on its length. The second set of values has scattering in proportion to the density of states, which in doped crystals missed measurements by more, nearly always falling short, and sometimes had the wrong sign.", "Doping only moves the Fermi level in the static crystal's bands, which is crude at 10²¹ per cm³. Phonon drag and polarons are left out, and whether the crystal can be so doped or so heated isn't calculated.", "The remaining notes are on the crystal's structure and ground state.", "The ground state's two gaps alone don't show whether spin–orbit coupling has inverted the bands.", "r²SCAN+rVV10 puts Cu's and Ag's filled d levels too high, so such a compound's gap is typically 0.6 to 1.1 eV too narrow, and can close.", "With spin–orbit coupling a gap in r²SCAN+rVV10 is usually too narrow, unless the bands are inverted, so it needn't be nearer the real one than the gap without."], "caution": "Some of these results are doubtful; see the notes after them.", "values": {"net_doping_per_cm3": [1e+18, 1e+19, 1e+20, 1e+21], "seebeck_coefficient_microvolt_per_K": {"300 K": [-194, -143, -118, -43], "600 K": [-88, -217, -196, -79], "900 K": [-9, -46, -200, -107]}, "seebeck_coefficient_with_scattering_by_density_of_states_microvolt_per_K": {"300 K": [-107, 21, 100, 25], "600 K": [-132, -91, 42, 73], "900 K": [-91, -87, -30, 83]}, "seebeck_coefficient_by_axis_microvolt_per_K": {"a": {"300 K": [-214, -159, -130, -44], "600 K": [-228, -285, -209, -76], "900 K": [-156, -183, -237, -102]}, "b": {"300 K": [-200, -163, -132, -51], "600 K": [-67, -225, -214, -85], "900 K": [18, -23, -204, -108]}, "c": {"300 K": [-183, -126, -101, -34], "600 K": [-36, -173, -173, -77], "900 K": [44, 8, -169, -112]}}, "conductivity_over_relaxation_time_1e18_per_ohm_m_s": {"300 K": [0.28, 1.3, 6.0, 27], "600 K": [0.6, 0.86, 4.3, 22], "900 K": [1.9, 2.0, 3.4, 18]}, "conductivity_over_relaxation_time_by_axis_1e18_per_ohm_m_s": {"a": {"300 K": [0.2, 1.1, 5.5, 29], "600 K": [0.41, 0.71, 4.1, 23], "900 K": [1.3, 1.4, 3.1, 18]}, "b": {"300 K": [0.18, 0.91, 4.8, 26], "600 K": [0.48, 0.67, 3.6, 21], "900 K": [1.8, 1.8, 3.0, 17]}, "c": {"300 K": [0.45, 2.0, 7.6, 25], "600 K": [0.9, 1.2, 5.3, 22], "900 K": [2.7, 2.7, 4.1, 19]}}, "undoped_seebeck_coefficient_microvolt_per_K": {"300 K": -158, "600 K": -62, "900 K": -4}, "undoped_seebeck_coefficient_with_scattering_by_density_of_states_microvolt_per_K": {"300 K": -230, "600 K": -135, "900 K": -92}, "undoped_seebeck_coefficient_by_axis_microvolt_per_K": {"a": {"300 K": -265, "600 K": -211, "900 K": -153}, "b": {"300 K": -124, "600 K": -37, "900 K": 22}, "c": {"300 K": -133, "600 K": -11, "900 K": 47}}, "undoped_conductivity_over_relaxation_time_1e18_per_ohm_m_s": {"300 K": 0.069, "600 K": 0.59, "900 K": 1.9}, "undoped_conductivity_over_relaxation_time_by_axis_1e18_per_ohm_m_s": {"a": {"300 K": 0.042, "600 K": 0.39, "900 K": 1.3}, "b": {"300 K": 0.046, "600 K": 0.48, "900 K": 1.8}, "c": {"300 K": 0.12, "600 K": 0.89, "900 K": 2.7}}, "undoped_carriers_of_each_sign_per_cm3": {"300 K": 1.7e+17, "600 K": 5.1e+18, "900 K": 2.9e+19}, "fermi_level_above_the_conduction_band_bottom_eV": {"300 K": [0.03, 0.11, 0.19, 0.33], "600 K": [-0.02, 0.02, 0.14, 0.31], "900 K": [-0.04, -0.03, 0.06, 0.27]}, "conductivity_mass_in_electron_masses": {"300 K": [0.1, 0.21, 0.47, 1.1], "600 K": [0.41, 0.45, 0.65, 1.3], "900 K": [0.86, 0.86, 0.96, 1.6]}, "seebeck_mass_in_electron_masses": {"300 K": [0.097, 0.27, 0.95, 1.4], "600 K": [0.53, 0.6, 1.0, 1.4], "900 K": [1.0, 1.0, 1.1, 1.3]}, "highest_power_factor_over_relaxation_time_1e10_W_per_m_K2_s": {"300 K": 8.9, "600 K": 20, "900 K": 25}, "doping_at_that_power_factor_per_cm3": {"300 K": 2e+20, "600 K": 3e+20, "900 K": 4e+20}, "seebeck_coefficient_at_that_power_factor_microvolt_per_K": {"300 K": -98, "600 K": -143, "900 K": -156}, "with_a_coefficient_of_at_least_100_microvolt_per_K": {"highest_power_factor_over_relaxation_time_1e10_W_per_m_K2_s": {"300 K": 8.9}, "doping_at_that_power_factor_per_cm3": {"300 K": 2e+20}, "seebeck_coefficient_at_that_power_factor_microvolt_per_K": {"300 K": -101}}, "gap_of_these_bands_eV": 0.12}, "structure": {"cell": {"a": 13.237, "b": 7.665, "c": 7.277}, "sites": [["Ag", "8b", 0.1619, 0.1603, 0], ["Ge", "4a", 0, 0.3379, 0.4751], ["Te", "4a", 0, 0.3388, 0.8473], ["Te", "8b", 0.1621, 0.1807, 0.3775]], "relaxed_in": "r²SCAN+rVV10", "starting_structure": "a calculated one from the Alexandria database"}, "ground_state": {"method": "r²SCAN+rVV10", "program": "dft", "energy_above_hull_meV_per_atom": 19, "magnetic_order": "none"}, "notes_on_the_results": {"notes": ["The undoped crystal's own electrons and holes change the coefficient by 10 μV/K or more up to 10¹⁹ per cm³ at 600 K and up to 10²⁰ at 900 K, and the second set's often at heavier doping and lower temperature too. Those values hang on the gap, and on giving electrons and holes the same relaxation time. r²SCAN usually makes a gap too narrow. HSE06 gives these bands a gap of 0.44 eV.", "The bands have a gap of 0.12 eV, against a gap of 0.32 eV without spin–orbit coupling. A narrow gap or an overlap can change much with the method, and these results with it.", "Within 0.3 eV of their bottom, the conduction bands have minima at Γ (one valley), at a point near k = (0, 0.67, 0.27) (4 valleys, in one spin–orbit branch, 0.14 eV higher) and at a point near k = (0, 0.63, 0.27) (4 valleys, in one spin–orbit branch, 0.17 eV higher). Here k is in the reciprocal axes of the conventional cell. Valleys with a barrier of under 15 meV between them count as one. Where the coupling parts the spins, a valley that is named for a point may lie beside it.", "The highest power factor is sought among the dopings of 10¹⁷ to 10²¹ per cm³ that give the coefficient the carriers' own sign, and leave the Fermi level within 0.5 eV of the gap. At 300 K its coefficient is under 100 μV/K in size, so the carriers' own conduction of heat would leave a poor thermoelectric.", "The remaining notes are on the crystal's structure and ground state.", "Another structure of this formula, one from our own calculations in space group Cc, lies 6 meV per atom below the crystal."]}, "run_times": {"this_property": ["r²SCAN single point, 2 runs (12 atoms): 21 s (36 k-points) and 44 s (5×5×5 k-mesh) on 4 vCPUs (AMD EPYC).", "r²SCAN single point with band energies (12 atoms, 72 k-points, bands at 76 k-points): 26 s on 16 vCPUs (AMD EPYC).", "r²SCAN single point with band energies, 2 runs (12 atoms, 72 k-points): 24 s (bands at 7 k-points) and 32 s (bands at 11 k-points) on 4 vCPUs (AMD EPYC).", "r²SCAN+SOC single point with band energies, 4 runs (12 atoms, 60 k-points): from 39 s (bands at 21 k-points) to 59 s (bands at 27 k-points) on 16 vCPUs, summing to 3.4 min.", "BoltzTraP2, band interpolation and Boltzmann transport (12 atoms, 14 bands, 175 irreducible k-points): 13 s on 4 vCPUs (AMD EPYC).", "BoltzTraP2, band interpolation and search for valleys (12 atoms, 14 bands, 175 irreducible k-points): 10 s on 4 vCPUs (AMD EPYC).", "Together these used 71 vCPU-minutes."]}}